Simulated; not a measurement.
{"property": "XPS core-level shifts at a defect", "host": "α-Al₂O₃", "formula": "Al2O3", "space_group": "R-3c", "defect": "Ga on a site of Al next to an interstitial H", "symbol": "Ga_Al–H_i(+1)", "charge": 1, "series": ["Core-level shifts of Ga in α-Al₂O₃", "Core-level shifts of the host's atoms around a guest on a site of Al next to an interstitial H in α-Al₂O₃"], "method": "Every value is calculated by DFT, and not measured, in the plane-wave PAW program VASP 6.6.1. The cell has 190 sites, on a lattice from r²SCAN in our DFT code, with one mean-value k-point, a cutoff of 410 eV, a finer grid for the density than usual and the PAW files Al_GW, Ga_d_GW, H and O. The start is the lowest state of this charge in an earlier search of many sites, shapes and spins, in r²SCAN and HSE06. Its relaxation is in the meta-GGA r²SCAN, as a closed shell. That state's bonds, charges and core levels are used to choose at most three atoms, within 5.5 Å of the defect. On that structure, r²SCAN, the screened hybrid HSE06 and the GGA PBEsol give each one's binding energy as the difference of two total energies (ΔSCF), without and with a whole core hole. Its electron leaves the cell, the valence electrons relax, and the atoms and the other core electrons are held. The hole has no spin, and there is no spin–orbit coupling. Such an energy holds a constant of the PAW file, so only its shift is given, from a reference in the same supercell. Our own code aligns each cell with the perfect one by its far atoms' core levels, and takes out the potential of a charged defect's images, as Kumagai and Oba's point charges (Phys. Rev. B 89, 195205) in the crystal's calculated static permittivity. Bader charges are from critic2, with the smooth valence density summed in the whole density's basins, so they can differ from all-electron ones. The warm-ups start from neutral atoms' density, which in a charged cell draws a harmless warning from VASP's mixer (BRMIX).", "definitions": "A positive shift is to a higher binding energy. It's that between two peaks of one sample, with one Fermi level, in the limit of few defects. A defect that moves the Fermi level also moves all the peaks together, which isn't counted. A charged defect's own potential is counted, with no screening by free carriers or by a nearby defect of the other sign. The initial-state part is from the Kohn–Sham core level in the ground state, and the screening part is the rest, which is negative where the electrons screen the hole better than at the reference. The final state is the one that an SCF with a closed shell reached, and there are no satellites, widths or intensities. Few atoms lie beside a dilute defect, so a shift doesn't show that its peak could be seen. A small v is a vacancy.", "lab_check": "This method missed its lab check, whose mark was a mean miss of 25%. On 36 shifts of a host's atom with one or two known bonds changed, r²SCAN's mean miss was 0.63 eV, or 56% of the measured shifts' mean size (59% in HSE06 and 52% in PBEsol). Of the 34 that were measured at 0.3 eV or more, it gave 33 the right sign and 1 almost no shift, but it gave the smaller shift of Si–H in silicon the wrong sign. All are lines of O, C, Si, Ge or As, so no metal's line was checked, and none was measured at a lone defect in a bulk crystal. They are of the same bond at a surface, at an interface or in a film, where its strain, screening and charge differ. Our shift was too large in 13 of the 14 where our defect was charged (mostly O–H), and too small in 15 of the 22 where it was neutral. On 6 shifts between two forms of a guest, mostly in heavily doped or implanted samples, r²SCAN's mean miss was 2.55 eV (89%), with every sign right. Most of that miss is from two shifts in SiO₂ between forms of opposite charge, which it made about 2.5 times too large.", "known_error": "In our tests in r²SCAN, a cell about twice as large moved 35 shifts at 16 charged defects by a mean 0.02 eV (1.5% of their mean size) and at most 0.08, and 12 shifts at 6 neutral ones by a mean 0.04 eV (6%) and at most 0.15, at a deep defect in silicon. A cutoff of 600 eV with harder PAW files for the light elements moved 20 shifts by a mean 0.01 eV (0.7%). Like atoms' core levels in the perfect cells differ by up to 0.04 eV, and mostly by under 0.01, so a shift of under 0.1 eV means little. Searching 61 defects again, with three times the random moves, found a lower state at 7 of their 183 stable charges (4%).", "notes": ["H has no core level.", "In our tests on a few gas molecules, the frozen core of this PAW file for Al put two Al 2p shifts a mean 0.15 eV (12%) off all-electron ΔSCF's in PySCF."], "lines": [{"line": "Ga 2p", "atom": "Ga2", "which": "the defect's own Ga", "neighbours_in_r²SCAN": "6 O at 1.86 to 2.28 Å", "Bader_charge_in_r²SCAN_e": 1.98, "against": "the line of Ga_Al(0) in the same crystal", "shift_eV": {"r²SCAN": 0.7, "HSE06": 0.7, "PBEsol": 0.68}, "agreement_between_methods": "The three methods agree on the sign. They span 0.02 eV, or 3% of their mean size.", "parts_in_r²SCAN_eV": {"initial_state": 0.71, "screening": -0.01}, "alignment_and_images_included_in_r²SCAN_eV": 0.35, "reference_sites_in_r²SCAN": [{"neighbours": "6 O at 1.90 to 2.05 Å", "Bader_charge_e": 1.98}]}, {"line": "O 1s", "atom": "O3", "which": "an O that is bonded to H, and is on or near a site of its own, 1.0 Å from the nearest part of the defect", "neighbours_in_r²SCAN": "1 H at 1.00 Å, 3 Al at 1.91 to 2.17 Å and 1 Ga at 2.28 Å", "Bader_charge_in_r²SCAN_e": -1.54, "against": "the line of O in the perfect crystal", "shift_eV": {"r²SCAN": 2.38, "HSE06": 2.39, "PBEsol": 2.21}, "agreement_between_methods": "The three methods agree on the sign. They span 0.18 eV, or 8% of their mean size.", "parts_in_r²SCAN_eV": {"initial_state": 2.28, "screening": 0.1}, "alignment_and_images_included_in_r²SCAN_eV": 0.36, "reference_sites_in_r²SCAN": [{"neighbours": "4 Al at 1.86 to 1.97 Å", "Bader_charge_e": -1.68}]}, {"line": "Al 2p", "atom": "Al9", "which": "of the Al at and around the defect, the one with the largest initial-state shift, which is on or near a site of its own, 2.1 Å from the nearest part of the defect", "neighbours_in_r²SCAN": "6 O at 1.78 to 2.17 Å", "Bader_charge_in_r²SCAN_e": 2.52, "against": "the line of Al in the perfect crystal", "shift_eV": {"r²SCAN": 0.67, "HSE06": 0.68, "PBEsol": 0.65}, "agreement_between_methods": "The three methods agree on the sign. They span 0.03 eV, or 5% of their mean size.", "parts_in_r²SCAN_eV": {"initial_state": 0.68, "screening": -0.01}, "alignment_and_images_included_in_r²SCAN_eV": 0.36, "reference_sites_in_r²SCAN": [{"neighbours": "6 O at 1.86 to 1.97 Å", "Bader_charge_e": 2.52}]}], "structure_in_r²SCAN": {"shape": "One H lies between the sites, with 1 O at 1.00 Å. One Ga lies on a 6-fold site of Al, with 6 O at 1.86 to 2.28 Å. Those two atoms are 2.98 Å apart.", "largest_force_eV_per_Å": 0.02, "triplet_above_the_closed_shell_at_this_structure_and_k_point_eV": 7.2, "nearest_and_most_shifted_atoms": {"columns": "atom, x, y and z (Å from the defect's middle), Bader charge (e), and initial-state shift (eV; Al 2p, Ga 2p and O 1s) from its own site in the perfect crystal, or for one of the defect's own atoms from its reference", "rows": ["H1 0.888 -0.344 -1.149 +0.65 –", "Ga2 -0.888 0.344 1.149 +1.98 +0.71", "O3 0.801 0.288 -0.382 -1.54 +2.28", "O4 -0.061 -1.054 -2.401 -1.66 +0.74", "O5 -2.577 0.261 1.913 -1.56 +0.68", "O6 -0.048 1.876 1.859 -1.56 +0.74", "O7 0.142 -1.052 1.904 -1.56 +0.78", "O8 -1.564 -0.876 -0.308 -1.60 +0.66", "Al9 -0.947 0.428 -1.660 +2.52 +0.68", "O10 -1.540 1.644 -0.322 -1.61 +0.64", "O11 2.298 0.488 -2.464 -1.68 +0.44", "Al12 1.647 -1.083 0.681 +2.52 +0.50", "Al13 1.618 1.824 -1.180 +2.52 +0.53", "O14 0.836 -2.467 -0.265 -1.68 +0.43", "Al15 1.577 -1.003 -3.340 +2.52 +0.37", "O16 3.221 -0.904 -0.266 -1.68 +0.35"]}, "references": {"Ga_Al(0)": "One Ga lies on a 6-fold site of Al, with 6 O at 1.90 to 2.05 Å."}, "primitive_cell_Å": ["-4.7596 0.0000 0.0000", "2.3798 -4.1219 0.0000", "-2.3798 1.3740 4.3321"], "supercell_matrix": [[-2, -3, -1], [0, 2, -1], [3, 0, -1]], "nearest_image_Å": 12.7}, "run_times": ["r²SCAN relaxation in VASP, with core levels and a triplet's single point, 2 runs (190 to 191 atoms): 518 to 664 s each on 16 vCPUs (Intel Xeon).", "r²SCAN relaxation of the perfect cell in VASP, with core levels (190 atoms): 185 s on 16 vCPUs (Intel Xeon).", "r²SCAN single point in VASP, and its Bader charges in critic2, 3 runs (190 to 191 atoms): 443 to 488 s each on 16 vCPUs (AMD EPYC).", "r²SCAN single points without a core hole and with each, in VASP, from a semilocal warm-up, 4 runs (190 to 191 atoms): 357 to 1,173 s each on 16 vCPUs (AMD EPYC).", "HSE06 single point without a core hole, in VASP, from a semilocal warm-up, 3 runs (190 to 191 atoms): 898 to 1,720 s each on 16 vCPUs (AMD EPYC).", "HSE06 single point with a core hole, in VASP, from a semilocal warm-up, 6 runs (190 to 191 atoms): 961 to 1,561 s each on 16 vCPUs (AMD EPYC, Intel Xeon).", "PBEsol single points without a core hole and with each, in VASP, from a semilocal warm-up, 4 runs (190 to 191 atoms): 172 to 413 s each on 16 vCPUs (AMD EPYC, Intel Xeon).", "PBEsol single point without a core hole, in VASP, from a semilocal warm-up (190 atoms): 137 s on 16 vCPUs (AMD EPYC)."]}